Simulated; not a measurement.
{"formula": "Ho2Zn17", "space_group": "R-3m", "property": "surface energy and work function", "of": {"face": "(1 0 -1 1)", "termination": "half a plane of Zn, with 2 Zn at 0.98 Å beneath it as cut"}, "method": {"name": "r²SCAN on a slab", "program": "our DFT code", "known_error": "In our r²SCAN tests, work functions were 0.2 eV too low on average and up to 0.7 (37 faces of 16 crystals), and five elements' mean surface energies within 21% of measurement; compounds' are untested."}, "notes": ["The surface stress is rough: in our test on one face of a metal, it went from 0.8 to 1.9 N/m with the mesh and the thickness.", "The cut leaves half of one plane on each side, and a face that ends in a whole plane can have very different values.", "The cut breaks 24.9 Ho–Zn (3.12 to 3.39 Å) and 24.9 Zn–Zn (2.51 to 2.69 Å) bonds per nm², for the two new faces together.", "The slab is bare and stoichiometric. A learned potential (PET-OMat) chose its cut and starting positions, from which r²SCAN relaxed it. A reconstruction may have been missed, and no other thickness was tried.", "The remaining notes are on the crystal's structure and ground state.", "Ho is calculated as trivalent, with its 4f electrons held in the core, so their moment and levels are left out. Its PAW file is pslibrary's, regenerated with an added f projector that was set by agreement with VASP."], "structure": {"cell": {"a": 8.827, "c": 12.944}, "sites": [["Ho", "6c", 0, 0, 0.335], ["Zn", "6c", 0, 0, 0.0994], ["Zn", "9d", 0.5, 0, 0.5], ["Zn", "18f", 0.2967, 0, 0], ["Zn", "18h", 0.1622, 0.8378, 0.4862]], "relaxed_in": "r²SCAN", "starting_structure": "a measured one from the Crystallography Open Database", "slab": {"atoms": 76, "thickness_A": 13.2, "surface_cell": {"a": 6.68, "b": 13.35, "gamma": 82.7}}}, "values": {"surface_energy_J_per_m2": 1.28, "work_function_eV": 4.11, "tensile_surface_stress_averaged_over_directions_N_per_m": 1.0, "outer_atoms_move_out_from_slab_middle_A": {"Zn": -0.25}}, "ground_state": {"method": "r²SCAN", "program": "our DFT code", "energy_above_hull_meV_per_atom": 0, "magnetic_order_without_4f_moments": "none"}, "notes_on_the_results": {"notes": ["Another cut of this face gives 1.27 J/m², as the mean of its two sides.", "Another cut of this face gives 1.28 J/m², as the mean of its two sides."]}, "run_times": {"this_property": ["The learned potential PET-OMat, first guess at the structure, which DFT may not use (19 atoms): 12 s on 4 vCPUs (AMD EPYC).", "The learned potential PET-OMat, screening and relaxations of candidate slabs, 3 runs (at most 112 atoms): from 38 s (1 face) to 5.3 min (12 faces) on 16 vCPUs, summing to 8.1 min.", "Our DFT code, r²SCAN relaxation in a fixed cell, 7 runs (cell with vacuum): from 1.8 min (38 atoms, 36 k-points, 5 steps) to 4.4 min (57 atoms, 30 k-points, 5 steps) on 16 vCPUs (Intel Xeon), summing to 19 min.", "Our DFT code, r²SCAN single point, 11 runs: from 83 s (57 atoms, 49 k-points, cell with vacuum) to 6.1 min (76 atoms, 45 k-points, cell with vacuum) on 16 vCPUs (Intel Xeon), summing to 31 min.", "Together these used 15 vCPU-hours.", "These runs were for 7 cuts of its faces together."]}}